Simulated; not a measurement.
{"formula": "Ni3Cu", "space_group": "P-6m2", "property": "electric field gradients and quadrupole couplings", "method": {"name": "r²SCAN", "program": "our DFT code", "known_error": "In our tests on 74 crystals, none a known magnet or with a U, 83 quadrupole couplings lay typically 10% from the measured ones, but small ones can be far off, and in four salts with nearly degenerate d orbitals Fe's Mössbauer splittings were mostly 1.6 to 3 times too large."}, "notes": ["The gradients are for atoms at rest. Vzz is the tensor's principal value of largest size. A coupling is the size of eQVzz/h, for the isotope's tabulated quadrupole moment Q (Stone, IAEA, INDC(NDS)-0833, 2021). A site's number counts its element's sites in the structure's order.", "The gradients are those of the magnetic state, whose order, uneven filling of the orbitals or slight distortion can give a site a gradient or an asymmetry that the structure's symmetry forbids. Where it makes a site's atoms differ, the largest is given. An NQR line leaves out the hyperfine field of that order, which would split it.", "The remaining notes are on the crystal's structure and ground state.", "r²SCAN can give a metal moments that are too large, or that the real one lacks, and can choose the wrong order."], "caution": "Some of these results are doubtful; see the notes after them.", "values": {"sites": {"Ni1": {"Vzz_1e21_V_per_m2": 0.78, "asymmetry": 0.0, "isotope": "61Ni", "quadrupole_coupling_size_MHz": 3.07, "highest_NQR_line_MHz": 1.54}, "Ni2": {"Vzz_1e21_V_per_m2": -3.13, "asymmetry": 0.0, "isotope": "61Ni", "quadrupole_coupling_size_MHz": 12.2, "highest_NQR_line_MHz": 6.12}, "Cu": {"Vzz_1e21_V_per_m2": -0.25, "asymmetry": 0.0, "Vzz_axis": "along c", "isotope": "63Cu", "quadrupole_coupling_size_MHz": 1.33, "highest_NQR_line_MHz": 0.663}}}, "structure": {"cell": {"a": 2.468, "c": 8.165}, "sites": [["Ni", "1a", 0, 0, 0], ["Ni", "2h", "1/3", "2/3", 0.2452], ["Cu", "1b", 0, 0, 0.5]], "relaxed_in": "r²SCAN", "starting_structure": "a calculated one from the Alexandria database"}, "ground_state": {"method": "r²SCAN", "program": "our DFT code", "energy_above_hull_meV_per_atom": 48, "magnetic_order": "antiferromagnetic", "kind_of_order_is_decided_in_this_method": false}, "notes_on_the_results": {"notes": ["By Löwdin's projections, Cu's d orbitals hold 9.78 electrons, and dxy + dx²−y² − (dxz + dyz)/2 − dz² is +0.01, with z along the axis of Vzz. These counts move charge from anions to cations, so they compare only between sites with like neighbours, and to about 0.03 electron. A positive imbalance makes Vzz more positive, but uneven p orbitals, which aren't counted, often outweigh it.", "The gradient at Ni1 and Ni2 is less sure than the known error says. In our repeats of gradients over 0.3 × 10²¹ V/m² that passed our other checks, our DFT code's and VASP's sizes differed by over a quarter at 17 of 48 sites of Ni and 12 of 44 of Ir, against 4% of all others.", "At Ni1 and Ni2, a coarser mesh of k-points may change the gradient by up to a quarter, or by 0.04 × 10²¹ V/m² where it is small.", "The remaining notes are on the crystal's structure and ground state.", "Another structure of this formula, one from Alexandria in space group R-3m, lies 22 meV per atom below the crystal.", "The magnetic order is undecided, since the lowest states are too close to rank with confidence."]}, "run_times": {"this_property": ["Our DFT code, r²SCAN single point with electric field gradients, 2 runs (8 atoms, spin-polarised): 39 s (2,704 k-points) and 60 s (5,445 k-points) on 16 vCPUs (AMD EPYC).", "Our DFT code, r²SCAN single point (8 atoms, 2,916 k-points, spin-polarised): 61 s on 16 vCPUs (AMD EPYC).", "Together these used 43 vCPU-minutes."]}}